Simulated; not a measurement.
{"formula": "Tm6UO12", "space_group": "R-3", "property": "large polarons", "method": {"name": "r²SCAN, by Fröhlich's model and Feynman's solution of it, from the band masses, the Born charges and the vibrations at Γ", "program": "our DFT code", "known_error": "In our tests on six simple semiconductors and halides, the electrons' coupling lay within 20% of the value that follows from measurements in five (listed by Devreese, arXiv:cond-mat/0004497) and was half of it in CuCl (whose measured phonon we took from memory), and holes, edges of d or f bands and compounds of Pb, Bi or Po weren't tested; none of those tests used our PAW files with 4f in the core."}, "notes": ["Spin–orbit coupling is left out. Where an edge is made of the levels of U, other than s levels, it can change that carrier's mass severalfold, and the other values change with the mass.", "With 4f held in the core, the band edges are those of the other electrons, and the real crystal may have a 4f level between them.", "Masses are in electron masses, at the polar phonons' energy from each band edge, and α is the Fröhlich coupling. The model leaves out short-range forces, which can trap a carrier whatever its α.", "Here k is in the reciprocal vectors of the cell that is given.", "The remaining notes are on the crystal's structure and ground state.", "Tm is calculated as trivalent, with its 4f electrons held in the core, so their moment and levels are left out. Its PAW file is pslibrary's, regenerated with an added f projector that was set by agreement with VASP.", "Tm's empty 4f level may really lie below the conduction band, and narrow the gap.", "Where empty 5f levels set the gap, that in r²SCAN can be far narrower than a hybrid functional's, and we haven't tested it against measurement.", "The ground state's values with spin–orbit coupling are our DFT code's without it, plus the changes that VASP finds in r²SCAN, since our DFT code can't add it with our PAW files that hold 4f electrons in the core."], "values": {"electron_frohlich_coupling": 10.1, "electron_polaron_binding_meV": null, "electron_polaron_mass_m_e": null, "hole_frohlich_coupling": null, "hole_polaron_binding_meV": null, "hole_polaron_mass_m_e": null, "mean_longitudinal_polar_phonon_meV": 65}, "structure": {"cell": {"a": 9.787, "c": 9.18}, "sites": [["Tm", "18f", 0.0356, 0.2499, 0.6403], ["U", "3a", 0, 0, 0], ["O", "18f", 0.029, 0.2187, 0.3964], ["O", "18f", 0.0331, 0.1976, 0.8851]], "relaxed_in": "r²SCAN", "starting_structure": "a calculated one from the Open Quantum Materials Database"}, "ground_state": {"method": "r²SCAN", "program": "our DFT code", "energy_above_hull_meV_per_atom": 0, "magnetic_order_without_4f_moments": "none"}, "notes_on_the_results": {"notes": ["ε∞ is 4.15 and ε₀ is 14.7, and 1/ε∞ − 1/ε₀, as a mean over directions, is 0.173. The longitudinal polar modes that screen most lie between 33 and 84 meV.", "Electrons, at the zone-boundary point k = (0, 1, 0.5): the conductivity mass is 65, and α uses ⟨√m⟩² = 15. Summed over the polar modes, α is 10.05, and with a mean phonon of 65 meV the length √(ħ/2mω) is 1.9 Å. The polaron is bound by 886 meV, and its mass is 7400. The polaron's binding and mass count as no value, since so strongly coupled a carrier may well trap itself and hop, which a large polaron's model doesn't describe. Many carriers would lie further from the edge than the band was followed, so the conductivity mass and the polaron's mass are rough.", "Holes, at a point near k = (0.55, 0.27, 0.08): the conductivity mass is 3.9, and α uses ⟨√m⟩² = 3.5. Summed over the polar modes, α is 4.77, and with a mean phonon of 65 meV the length √(ħ/2mω) is 4.1 Å. The polaron is bound by 334 meV, and its mass is 16. With the band's anisotropy, the coupling adds to the polaron's mass, to first order, as α = 5.54 would in a round band. By direction and band, the masses run from about 1.8 to 13 or more, so one mass stands for them only roughly. The polaron's mass is unsure, since at so strong a coupling it rises steeply with any error in α, and the carrier may trap itself. None of these numbers for the holes counts as a value, since in some directions their band turns back short of the energy at which its mass is fitted, so that the fitted masses jump from one direction to the next.", "Each band within 0.12 eV of an edge is calculated out to 0.4 Å⁻¹ from it, and interpolated smoothly between the calculated directions. The conductivity mass is from the carriers' mean squared speed in those bands, by Boltzmann's weights. Their kT is set to two fifths of the phonons' energy, so that a parabolic band's current would be carried at that energy.", "For the coupling and the range of masses, a band is taken as a parabola in each direction, which understates α and the polaron's mass where it flattens further out. Where it doesn't reach the phonons' energy, the parabola is fitted where it comes nearest to that, and is rough. In the coupling, a split-off band counts by its Boltzmann factor at 300 K, or is left out if it's over 0.04 eV away and flat in some direction. A polaron's mass is the conductivity mass times the factor that Feynman's whole solution gives for the ellipsoid that best fits its band."]}, "run_times": {"this_property": ["Our DFT code, r²SCAN DFPT Γ-point phonons, permittivity and Born charges with their ground state (19 atoms, 81 k-points, 200-point k-mesh for the field's response in a reduced basis): 10 min on 16 vCPUs (AMD EPYC).", "Our DFT code, r²SCAN single point with band energies, 2 runs (19 atoms, 54 k-points): 13 s (bands at 77 k-points) and 21 s (bands at 393 k-points) on 16 vCPUs (AMD EPYC).", "Together these used 2.8 vCPU-hours."]}}